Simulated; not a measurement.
{"formula": "Ba4Bi3O10", "space_group": "I4/mmm", "property": "surface energy and work function", "of": {"face": "(1 0 5)", "termination": "half a plane of Ba2O, with O at 0.52 Å beneath it as cut"}, "method": {"name": "r²SCAN on a slab", "program": "dft", "known_error": "In our r²SCAN tests, work functions were 0.2 eV too low on average and up to 0.7 (37 faces of 16 crystals), and five elements' mean surface energies within 21% of measurement; compounds' are untested."}, "notes": ["The surface stress is rough: in our test on one face of a metal, it went from 0.8 to 1.9 N/m with the mesh and the thickness.", "The cut leaves half of one plane on each side, and a face that ends in a whole plane can have very different values.", "The cut breaks 23.0 Ba–O (2.54 to 3.12 Å) and 6.0 Bi–O (2.19 to 2.23 Å) bonds per nm², for the two new faces together.", "The slab is bare and stoichiometric. A learned potential (PET-OMat) chose its cut and starting positions, from which r²SCAN relaxed it, with its middle held. A reconstruction may have been missed, and no other thickness was tried.", "The values leave out spin–orbit coupling."], "caution": "The crystal's structure or ground state is in some doubt; see the notes after the results.", "structure": {"cell": {"a": 4.373, "c": 30.909}, "sites": [["Ba", "4e", 0, 0, 0.296], ["Ba", "4e", 0, 0, 0.4306], ["Bi", "2a", 0, 0, 0], ["Bi", "4e", 0, 0, 0.1427], ["O", "4c", 0, 0.5, 0], ["O", "4e", 0, 0, 0.0706], ["O", "4e", 0, 0, 0.2138], ["O", "8g", 0, 0.5, 0.1414]], "relaxed_in": "r²SCAN", "starting_structure": "a calculated one from the Alexandria database", "slab": {"atoms": 102, "thickness_A": 10.7, "surface_cell": {"a": 4.37, "b": 37.86, "gamma": 90.0}}}, "values": {"surface_energy_J_per_m2": 0.72, "work_function_eV": 3.12, "tensile_surface_stress_averaged_over_directions_N_per_m": 0.9, "outer_atoms_move_out_from_slab_middle_A": {"Ba": {"least": -0.41, "greatest": -0.21}, "O": -0.43}}, "ground_state": {"method": "r²SCAN", "program": "dft", "energy_above_hull_meV_per_atom": 22, "magnetic_order": "none"}, "notes_on_the_results": {"notes": ["Another cut of this face gives 0.64 J/m².", "The remaining notes are on the crystal's structure and ground state.", "Another structure of this formula, one built by analogy with a form of Ba₄Sn₃O₁₀, in space group P-1, lies 22 meV per atom below the crystal.", "By the formula's charges, its Bi has a partly filled s shell, so in the real crystal those ions may split into two valences and open a gap. In our tests BaBiO₃, SrBiO₃ and BiO₂ were metals with one Bi site, but had gaps in lower forms with two."]}, "run_times": {"this_property": ["The learned potential PET-OMat, first guess at the structure, which DFT may not use (17 atoms): 8 s on 4 vCPUs (AMD EPYC).", "The learned potential PET-OMat, screening and relaxations of candidate slabs, 5 runs: from 92 s (at most 112 atoms, 1 face) to 8.3 min (at most 112 atoms, 13 faces) on 16 vCPUs (AMD EPYC), summing to 24 min.", "r²SCAN relaxation in a fixed cell, 5 runs (cell with vacuum): from 21 s (17 atoms, 81 k-points, 5 steps) to 9.0 min (51 atoms, 27 k-points, 10 steps) on 16 vCPUs, summing to 22 min.", "r²SCAN single point, 9 runs: from 15 s (17 atoms, 169 k-points, cell with vacuum) to 11 min (34 atoms, 494 k-points) on 16 vCPUs (Intel Xeon), summing to 44 min.", "Together these used 24 vCPU-hours.", "These runs were for 5 cuts of its faces together."]}}